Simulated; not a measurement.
{"formula": "Mg2CuGa", "space_group": "Cmcm", "property": "relaxed structure and formation energy", "method": {"name": "r²SCAN", "program": "dft", "known_error": "On alloys and other crystals with few anions or none in our tests, it missed measured formation enthalpies by 0.05 eV per atom and volumes by 1.5% on average. Its competing phases and elements may have used any of our builds. Put on one zero, their energies agreed within 0.13 meV per atom in nine of ten, but about one magnetic run in fifty ended in another state."}, "notes": ["A learned potential took the relaxation's first steps, and DFT finished it. No distortion of lower symmetry was looked for, except any that an order of spins or orbitals brings, so the crystal may be unstable against one.", "The hull is built from a list of measured and predicted phases of these elements, in the same method. Most of those were relaxed by a learned potential and then loosely by DFT, which in a few left the potential's cell as it was.", "In our tests the cohesive energies of 22 transition metals missed by 0.4 eV per atom on average, and a compound carries its elements' errors in proportion.", "The states at the Fermi level are averaged over about 0.1 eV.", "The formation energy is relative to hcp Mg, fcc Cu and α-Ga.", "Our list of phases has no other structure of this formula, so none was compared."], "structure": {"cell": {"a": 8.006, "b": 6.662, "c": 5.163}, "sites": [["Mg", "8g", 0.1844, 0.3412, 0.25], ["Cu", "4a", 0, 0, 0], ["Ga", "4c", 0, 0.6889, 0.25]], "relaxed_in": "r²SCAN", "before_relaxation": {"source": "a calculated one from the Alexandria database", "space_group": "Cmcm", "cell": {"a": 8.09, "b": 6.624, "c": 5.303}, "sites": [["Mg", "8g", 0.1846, 0.335, 0.25], ["Cu", "4a", 0, 0, 0], ["Ga", "4c", 0, 0.6827, 0.25]]}}, "values": {"formation_energy_eV_per_atom": -0.142, "energy_above_hull_meV_per_atom": 54, "cohesive_energy_eV_per_atom": 2.68, "band_gap_eV": 0.0, "states_at_fermi_level_per_eV_per_atom": 0.31, "unenhanced_sommerfeld_coefficient_mJ_per_K2_per_mol_of_atoms": 0.72, "density_g_per_cm3": 4.39, "volume_Å3_per_atom": 17.21, "magnetic_order": "none", "dimensions_of_bonding": 3, "is_polar": false, "nearest_neighbours_Å": {"Cu–Ga": 2.44, "Mg–Ga": 2.72}, "neighbours": {"Mg": "4 Ga (1 at 2.72, 1 at 2.75 and 2 at 2.98 Å), 5 Mg (1 at 2.95, 2 at 3.04 and 2 at 3.34 Å) and 4 Cu (2 at 3.00 and 2 at 3.03 Å)", "Cu": "2 Ga at 2.44 Å, 2 Cu at 2.58 Å and 8 Mg (4 at 3.00 and 4 at 3.03 Å) [icosahedron]", "Ga": "2 Cu at 2.44 Å (64° apart) and 8 Mg (2 at 2.72, 2 at 2.75 and 4 at 2.98 Å)"}, "shortest_distances_of_other_pairs_Å": {"Ga–Ga": 3.61}, "lowest_mixture_of_other_formulas": [{"formula": "Mg2Ga", "space_group": "P-62c", "share_of_atoms": 0.5, "formation_energy_eV_per_atom": -0.154, "structure_is_from": "the Materials Project"}, {"formula": "Mg2Cu3Ga", "space_group": "P6_3/mmc", "share_of_atoms": 0.5, "formation_energy_eV_per_atom": -0.238, "structure_is_from": "Alexandria"}], "energy_above_that_mixture_meV_per_atom": 54}, "notes_on_the_results": {"notes": ["No moments survive from a start with parallel spins."]}, "run_times": {"relaxation_and_ground_state": ["The learned potential PET-MAD, first guess at the structure, which DFT may not use (8 atoms): 11 s on 4 vCPUs (AMD EPYC).", "r²SCAN single point, 4 runs (8 atoms): from 9 s (240 k-points, light settings) to 20 s (640 k-points) on 4 vCPUs (Intel Xeon), summing to 57 s.", "r²SCAN relaxation, 2 runs (8 atoms, 5 steps): 6 s (288 k-points) and 12 s (640 k-points) on 16 vCPUs.", "r²SCAN single point with band energies (8 atoms, 360 k-points, bands at 275 k-points): 19 s on 16 vCPUs (Intel Xeon).", "Together these used 14 vCPU-minutes."]}}